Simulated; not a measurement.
{"formula": "K2ZnSi2O6", "space_group": "C222_1", "property": "orbital make-up of the electronic states", "method": {"name": "r²SCAN, with Löwdin's projections of the states", "program": "our DFT code", "known_error": "In our tests on 61 crystals, our DFT code and VASP agreed within 0.05 eV on a centre and 1 point on a share nine times in ten, but another choice of orbitals often changes a share by 10 to 60% of itself, and typically moves a centre by 0.1 eV, or by 0.3 for an early metal's d and 0.7 for a metal's p."}, "notes": ["Our DFT code projects the states on free atoms' orbitals, made orthogonal by Löwdin's method, and our own script averages over energy, so counts and shares are approximate.", "A shell's centre is the mean energy of the middle 80% of its filled states, over all its element's atoms, and its marks are the means around their 10% and 90% points. Its count includes its share of the bonds, so a formally empty shell has one too.", "What a shell has below the lowest energy that is counted, as in the 2s bands of N, O and F, is left out, so its count can be short.", "In our tests against measurement (in arXiv:1505.05245 and arXiv:2007.11150), r²SCAN put the d states of Zn and Cd 1.6 to 3.2 eV too high.", "Energies are from the valence-band top, and states are counted down to −12 eV, or −17 for K 3p and Zn 3d. A shell may have gaps between its marks, so its centre is a mean and needn't be a level. Weight in a distant band can pull a mark far out, and the centre too.", "The shares of the highest filled and the lowest empty state are means over any states that are degenerate with them. Those within 0.3 eV can differ, since a flatter band nearby can outweigh that state.", "The remaining notes are on the crystal's structure and ground state.", "The gap in r²SCAN is typically 20 to 30% too narrow, by our tests."], "caution": "Some of these results are doubtful; see the notes after them.", "structure": {"cell": {"a": 6.297, "b": 9.543, "c": 10.438}, "sites": [["K", "8c", 0.1089, 0.1736, 0.4248], ["Zn", "4b", 0, 0.8057, 0.25], ["Si", "8c", 0.1528, 0.4835, 0.637], ["O", "4a", 0.4844, 0, 0], ["O", "4b", 0, 0.451, 0.25], ["O", "8c", 0.1385, 0.0794, 0.8765], ["O", "8c", 0.2006, 0.3208, 0.6644]], "relaxed_in": "r²SCAN", "starting_structure": "a measured one from the Crystallography Open Database"}, "values": {"filled_shells": {"K 3p": {"electrons_per_atom": 6.0, "centre_eV": -11.6, "lower_mark_eV": -11.7, "upper_mark_eV": -11.5}, "Zn 3d": {"electrons_per_atom": 9.9, "centre_eV": -3.63, "lower_mark_eV": -4.9, "upper_mark_eV": -1.1}, "Si 3p": {"electrons_per_atom": 0.9, "centre_eV": -4.21, "lower_mark_eV": -6.6, "upper_mark_eV": -1.6}, "O 2p": {"electrons_per_atom": 5.2, "centre_eV": -2.44, "lower_mark_eV": -5.7, "upper_mark_eV": -0.4}}, "shares_within_0.3_eV_of_the_valence_band_top_percent": {"O 2p": 83, "Zn 3d": 13, "Si 3p": 1, "the rest": 2}, "shares_within_0.3_eV_of_the_conduction_band_bottom_percent": {"O 2p": 4, "the rest": 96}, "shares_of_the_highest_filled_state_percent": {"O 2p": 84, "Zn 3d": 14, "the rest": 2}, "shares_of_the_lowest_empty_state_percent": {"O 2p": 2, "the rest": 98}}, "ground_state": {"method": "r²SCAN", "program": "our DFT code", "energy_above_hull_meV_per_atom": 0, "magnetic_order": "none"}, "notes_on_the_results": {"notes": ["The highest energy at which K 3p holds most of the states is −11.43 eV, and the next band begins 3.25 eV above that.", "The rest of the states lies in shells that aren't named, such as most elements' outer s, or in no orbital, as between the atoms. At the conduction-band bottom it is so large that the named shells are a poor description. Most metals' empty p shells aren't projected on, so their neighbours' counts and shares take in part of that weight."]}, "run_times": {"this_property": ["Our DFT code, r²SCAN single point with density of states (22 atoms, 75 k-points, 726-point k-mesh for the density of states): 55 s on 16 vCPUs (AMD EPYC)."]}}